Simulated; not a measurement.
{"formula": "FeO", "space_group": "Fm-3m", "property": "formation and cohesive energy", "units": {"formation energy": "eV per atom", "cohesive energy": "eV per atom"}, "notes": ["These energies are for 0 K, without zero-point motion, and without spin–orbit coupling unless their method names it.", "The starting structure is a measured one from the Crystallography Open Database, with 2 atoms in the primitive cell.", "Real wüstite lacks some of its Fe. This is ideal FeO, starting from the slightly rhombohedral cell that was measured at 10 K.", "The ground states with a U are in r²SCAN+U (U = 2.5 eV on Fe) and PBE+U (U = 3.5 eV on Fe).", "Each ground state has the lowest of a few collinear magnetic orders, which needn't be the real crystal's.", "A method without structure_from relaxed the crystal itself. Its time sums all of its runs on this crystal, with any search of magnetic orders. A method with structure_from starts from that ground state, whose runs its time leaves out, and so does one with relaxed_again_from, which then relaxes the crystal by its own method. Runs on elements and free atoms, which many crystals share, are mostly left out too. Machines differ, so like runs' times can differ severalfold. K-points are counted before symmetry."], "notes_on_several_methods": [{"methods": ["LDA", "BLYP", "PBE", "PBEsol", "revPBE", "RPBE", "BEEF-vdW", "optB88-vdW", "PBE+D3", "rev-vdW-DF2", "revPBE+D3", "rVV10", "vdW-DF-cx", "vdW-DF2", "vdW-DF3-opt2", "LAK", "revTPSS", "r²SCAN", "r²SCAN+D3", "r²SCAN+rVV10"], "note": "The ground state's runs didn't search the filling of the open d or f shell, so a state of lower energy, perhaps with a gap, may have been missed."}], "calculated": {"learned potentials": [{"method": "PET-OMATPES (a learned potential that was trained on r²SCAN), at its own relaxed structure and not DFT's", "program": "UPET 0.3.1; MACE 0.3.16; ASE 3.30", "values": {"formation energy": -1.21}, "vCPU_hours": 0.46, "longest_run": "The learned potentials MACE-MPA-0, PET-MAD, PET-OMat and PET-OMATPES, relaxation in each (8 atoms): 48 s on 4 vCPUs (AMD EPYC)"}], "the local density approximation": [{"method": "LDA", "program": "our DFT code", "notes": ["Its PAW files were made for PBE, and in tests two programs' LDA formation energies typically differed by 0.01 eV per atom, and by 0.02 in oxides."], "values": {"formation energy": -0.965}, "magnetic_order": "antiferromagnetic", "vCPU_hours": 1.7, "longest_run": "Our DFT code, LDA relaxation (2 atoms, 17×17×17 k-mesh, spin-polarised, 9 steps): 2.0 min on 4 vCPUs (Intel Xeon)", "notes_on_the_results": {"notes": ["Its relaxed structure has space group R-3m."]}}], "GGAs": [{"method": "BLYP", "program": "our DFT code", "values": {"formation energy": -0.968}, "magnetic_order": "antiferromagnetic, undecided", "vCPU_hours": 3.0, "longest_run": "Our DFT code, BLYP relaxation (8 atoms, 3,456 k-points, spin-polarised, 13 steps): 2.6 min on 16 vCPUs (Intel Xeon)", "notes_on_the_results": {"notes": ["Its relaxed structure has space group P4/nmm."]}}, {"method": "PBE", "program": "VASP 6.6.1", "values": {"formation energy": -0.871}, "magnetic_order": "antiferromagnetic, undecided"}, {"method": "PBE", "program": "our DFT code", "values": {"formation energy": -0.87}, "magnetic_order": "antiferromagnetic, undecided", "vCPU_hours": 1.8, "longest_run": "Our DFT code, PBE relaxation, unconverged (8 atoms, 432 k-points, spin-polarised, 30 steps): 92 s on 16 vCPUs (Intel Xeon)"}, {"method": "PBEsol", "program": "our DFT code", "values": {"formation energy": -0.885}, "magnetic_order": "antiferromagnetic", "vCPU_hours": 1.5, "longest_run": "Our DFT code, PBEsol relaxation (8 atoms, 486 k-points, spin-polarised, 24 steps): 83 s on 16 vCPUs (Intel Xeon)", "notes_on_the_results": {"notes": ["Its formation energy is from hcp Fe (space group P6_3/mmc, antiferromagnetic in PBEsol, unlike the real metal; PBEsol puts this form 37 meV per atom lower than bcc Fe) and O₂ molecules."]}}, {"method": "PBEsol", "program": "VASP 6.6.1", "values": {"formation energy": -0.891}, "magnetic_order": "antiferromagnetic", "notes_on_the_results": {"notes": ["Its formation energy is from hcp Fe (space group P6_3/mmc, antiferromagnetic in PBEsol, unlike the real metal; PBEsol puts this form 36 meV per atom lower than bcc Fe) and O₂ molecules."]}}, {"method": "revPBE", "program": "our DFT code", "values": {"formation energy": -0.777}, "magnetic_order": "antiferromagnetic, undecided", "vCPU_hours": 4.1, "longest_run": "Our DFT code, revPBE relaxation (8 atoms, 432 k-points, spin-polarised, 22 steps): 3.0 min on 16 vCPUs (Intel Xeon)"}, {"method": "RPBE", "program": "our DFT code", "values": {"formation energy": -0.779}, "magnetic_order": "antiferromagnetic, undecided", "vCPU_hours": 3.9, "longest_run": "Our DFT code, RPBE relaxation (8 atoms, 3,456 k-points, spin-polarised, 14 steps): 2.8 min on 16 vCPUs (Intel Xeon)"}], "GGAs with dispersion forces": [{"method": "BEEF-vdW", "program": "VASP 6.6.1", "values": {"formation energy": -0.948}, "magnetic_order": "antiferromagnetic, undecided"}, {"method": "optB88-vdW", "program": "VASP 6.6.1", "values": {"formation energy": -1.098}, "magnetic_order": "antiferromagnetic"}, {"method": "PBE+D3", "program": "our DFT code", "values": {"formation energy": -0.893}, "magnetic_order": "antiferromagnetic", "vCPU_hours": 1.2, "longest_run": "Our DFT code, PBE+D3 relaxation (8 atoms, 432 k-points, spin-polarised, 23 steps): 71 s on 16 vCPUs (Intel Xeon)"}, {"method": "rev-vdW-DF2", "program": "VASP 6.6.1", "values": {"formation energy": -1.006}, "magnetic_order": "antiferromagnetic", "notes_on_the_results": {"notes": ["Its relaxed structure has space group P4/nmm, to within 0.1 Å."]}}, {"method": "revPBE+D3", "program": "our DFT code", "values": {"formation energy": -0.827}, "magnetic_order": "antiferromagnetic, undecided", "vCPU_hours": 2.3, "longest_run": "Our DFT code, revPBE+D3 relaxation (8 atoms, 432 k-points, spin-polarised, 21 steps): 3.2 min on 16 vCPUs (Intel Xeon)"}, {"method": "rVV10", "program": "VASP 6.6.1", "values": {"formation energy": -1.012}, "magnetic_order": "antiferromagnetic"}, {"method": "vdW-DF-cx", "program": "VASP 6.6.1", "values": {"formation energy": -0.982}, "magnetic_order": "antiferromagnetic"}, {"method": "vdW-DF2", "program": "VASP 6.6.1", "values": {"formation energy": -1.131}, "magnetic_order": "antiferromagnetic, undecided", "notes_on_the_results": {"notes": ["Its relaxed structure has space group P4/nmm, to within 0.1 Å."]}}, {"method": "vdW-DF3-opt2", "program": "VASP 6.6.1", "values": {"formation energy": -1.029}, "magnetic_order": "antiferromagnetic", "notes_on_the_results": {"notes": ["Its relaxed structure has space group P4/nmm, to within 0.1 Å."]}}, {"method": "BEEF-vdW, with its ensemble's spread", "program": "VASP 6.6.1", "relaxed_again_from": "r²SCAN+U", "magnetic_order_of_its_ground_state": "antiferromagnetic", "uncertainty_of_the_calculation": {"formation energy": 0.25}, "values": {"formation energy": -0.922}, "notes_on_the_results": {"notes": ["Its relaxed structure has space group I4/mmm, to within 0.1 Å."]}}], "meta-GGAs": [{"method": "LAK", "program": "VASP 6.6.1", "values": {"formation energy": -1.333}, "magnetic_order": "antiferromagnetic"}, {"method": "revTPSS", "program": "VASP 6.6.1", "notes": ["In our tests this functional took one or more elements, which it isn't run on, to energies that seem too low by over 0.1 eV per atom. A compound could do the same."], "values": {"formation energy": -0.925}, "magnetic_order": "antiferromagnetic, undecided"}, {"method": "r²SCAN", "program": "VASP 6.6.1", "values": {"formation energy": -1.259, "cohesive energy": 4.99}, "magnetic_order": "antiferromagnetic"}, {"method": "r²SCAN+D3", "program": "our DFT code", "values": {"formation energy": -1.27}, "magnetic_order": "antiferromagnetic", "vCPU_hours": 14, "longest_run": "Our DFT code, r²SCAN+D3 relaxation (8 atoms, 675 k-points, spin-polarised, 20 steps): 15 min on 16 vCPUs (Intel Xeon)"}, {"method": "r²SCAN+D4", "program": "our DFT code", "values": {"formation energy": -1.287}, "magnetic_order": "antiferromagnetic", "vCPU_hours": 23, "longest_run": "Our DFT code, r²SCAN+D4 relaxation, unconverged (8 atoms, 432 k-points, spin-polarised, 30 steps): 27 min on 16 vCPUs (Intel Xeon)", "notes_on_the_results": {"notes": ["Its relaxed structure has space group C2/m."]}}, {"method": "r²SCAN+rVV10", "program": "our DFT code", "values": {"formation energy": -1.299, "cohesive energy": 5.19}, "magnetic_order": "antiferromagnetic", "vCPU_hours": 10, "longest_run": "Our DFT code, r²SCAN+rVV10 relaxation (4 atoms, 1,323 k-points, spin-polarised, 22 steps): 8.9 min on 16 vCPUs (Intel Xeon)"}], "functionals with a Hubbard U": [{"method": "PBE+U", "program": "our DFT code", "is_fitted_to_such_measurements": true, "notes": ["The reference energies of O₂, F₂, Cl₂ and each metal with a U, and most values of U, were fitted to measured formation enthalpies, which may have included this crystal's."], "values": {"formation energy": -1.46}, "magnetic_order": "antiferromagnetic, undecided", "vCPU_hours": 1.8, "longest_run": "Our DFT code, PBE+U relaxation (2 atoms, 900 k-points, spin-polarised, 19 steps): 2.9 min on 4 vCPUs (Intel Xeon)", "notes_on_the_results": {"notes": ["Its relaxed structure has space group R-3m."]}}, {"method": "r²SCAN+U", "program": "our DFT code", "is_fitted_to_such_measurements": true, "notes": ["The reference energies of O₂, F₂, Cl₂ and each metal with a U, and most values of U, were fitted to measured formation enthalpies, which may have included this crystal's."], "values": {"formation energy": -1.416}, "magnetic_order": "antiferromagnetic", "vCPU_hours": 3.0, "longest_run": "Our DFT code, r²SCAN+U relaxation (2 atoms, 900 k-points, spin-polarised, 30 steps): 8.7 min on 4 vCPUs (Intel Xeon)", "notes_on_the_results": {"notes": ["Its relaxed structure has space group I4/mmm, to within 0.1 Å."]}}]}, "without_a_value": [{"methods": ["HSE06 in our DFT code", "HSE06+D3 in our DFT code", "HSEsol in our DFT code", "PBE0 in our DFT code", "B3LYP in our DFT code", "r²SCANh in our DFT code", "r²SCAN0 in our DFT code"], "why": "It gave no result. It was stopped before it finished."}, {"methods": ["AM05 in VASP"], "why": "It ran, and gave no value of this that we count. Its report says: Elemental O couldn't be calculated in AM05, so there is no formation energy."}, {"methods": ["optB86b-vdW in VASP"], "why": "It ran, and gave no value of this that we count. Its report says: Elemental Fe couldn't be calculated in optB86b-vdW, so there is no formation energy."}, {"methods": ["SCAN in VASP"], "why": "Our set-up doesn't run it."}, {"methods": ["MS2 in VASP"], "why": "It gave no result. The electrons settled in another state when the bands were calculated."}, {"methods": ["r²SCAN-L in VASP"], "why": "Our set-up doesn't run it."}, {"methods": ["OFR2 in VASP"], "why": "Our set-up doesn't run it."}, {"methods": ["AFQMC on cohesion"], "why": "Our set-up doesn't run it: As it's set up here, AFQMC walks closed shells at one k-point, so it takes only an insulator without moments, and this crystal isn't one."}, {"methods": ["diffusion Monte Carlo on cohesion"], "why": "Our set-up doesn't run it: As it's set up here, diffusion Monte Carlo takes only an insulator without moments, and this crystal isn't one."}, {"methods": ["the RPA on formation and cohesion"], "why": "It gave no result. r²SCAN's electrons, on which the RPA rests, did not reach self-consistency."}], "notes_on_the_results": {"notes_on_several_methods": [{"methods": ["PBE", "PBEsol", "revPBE", "RPBE", "BEEF-vdW", "optB88-vdW", "PBE+D3", "revPBE+D3", "rVV10", "vdW-DF-cx", "LAK", "revTPSS", "r²SCAN in VASP 6.6.1", "r²SCAN+D3", "r²SCAN+rVV10"], "note": "Its relaxed structure has space group P2_1/m."}]}}